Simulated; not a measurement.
{"formula": "MgTiO3", "space_group": "R3c", "property": "point defect", "of": {"defect": "interstitial Mg"}, "method": {"name": "r²SCAN supercell at one k-point, searched from several starting structures in PBEsol, corrected for its size, and set against HSE06's band edges", "program": "VASP 6.6.1, with our DFT code for the band edges and the permittivity, and pydefect 0.10.1 for the correction", "known_error": "This sort of defect wasn't checked systematically, but donors' levels deeper than 0.1 eV were 0.4 eV from measured ones on average, and anion vacancies' 0.6 eV; formation energies were 0.5 eV off for Schottky and Frenkel pairs, nearly all in halides, and a like calculation of neutral oxygen vacancies was 0.8 eV off."}, "notes": ["Charges from +2 to 0 were calculated, in a supercell of 80 atoms whose images lie 10.1 Å apart. There, at one mean-value k-point, away from Γ, VASP relaxed six defect structures with PBEsol, and then, with r²SCAN, the best at each charge that the defect held. A relaxation stops, often at its first step in the second functional, once it is predicted to gain under 4 meV more in the first or 8 meV in the second, and that gain is counted. One that runs out of steps may have up to 50 meV left. The size correction (after Kumagai and Oba) uses a static permittivity of 17 to 24 by axis.", "Only its likeliest places were calculated, so a lower one may have been missed. Only the nearest neighbours are listed, so longer bonds may be left out. In such a compound of Ti, HSE06's gap may be too wide as well as too narrow, and the levels' depths err with it. The edges' error also passes into the formation energies of charged states, and of those with a shallow or localised carrier.", "The remaining notes are on the crystal's structure and ground state.", "In a wide-gap oxide of Ti, V, Nb, Ta, Mo or W, the gap in r²SCAN is typically 0 to 15% below the measured edge of absorption, by our tests."], "caution": "Some of these results are doubtful; see the notes after them.", "structure": {"cell": {"a": 5.069, "c": 13.74}, "sites": [["Mg", "6a", 0, 0, 0], ["Ti", "6a", 0, 0, 0.2141], ["O", "18b", 0.0426, 0.3465, 0.2735]], "relaxed_in": "r²SCAN", "starting_structure": "a calculated one from the Materials Cloud three-dimensional crystals database, as copied in the data set Massive Atomic Diversity"}, "values": {"host_band_gap_eV": 5.11, "stable_charges": [2, 1, 0], "further_charges_may_be_stable": true, "transition_levels": [{"charges": "+2/+1", "above_valence_band_eV": 4.02, "below_conduction_band_eV": 1.09, "kind": "electron localised at the defect"}, {"charges": "+1/0", "above_valence_band_eV": null, "below_conduction_band_eV": null}], "formation_energy_with_fermi_level_at_valence_band_top_eV": {"+2": -5.81, "+1": -1.8, "0": null}, "formation_energy_with_fermi_level_in_mid_gap_eV": -0.7, "growth_for_these_energies": {"favours_the_defect": "most", "chemical_potentials_from_elements_at_0_K_eV": {"Mg": -1.86}, "in_equilibrium_with": ["solid Mg₂TiO₄ from the Materials Project", "solid Mg₁₁Ti₂₅O₆₀ from the Materials Project"]}, "opposite_growth": {"chemical_potentials_from_elements_at_0_K_eV": {"Mg": -4.91}, "in_equilibrium_with": ["O₂ gas at 1000 K and 1 bar", "solid MgTi₂O₅ from the Materials Project"], "adds_to_formation_energy_eV": 3.04}, "unpaired_electrons": {"+2": 0, "+1": 1}, "capture_of_a_carrier": {"charge_before": 1, "captures": "hole", "zero_phonon_line_eV": 4.02, "relaxation_energy_eV": 0.84, "mean_phonon_energy_meV": 88, "huang_rhys_factor": 9.6, "classical_barrier_to_nonradiative_capture_eV": 2.99, "emission_peak_if_radiative_eV": 3.17, "emission_width_at_300_K_eV": 0.66}}, "ground_state": {"method": "r²SCAN", "program": "our DFT code", "energy_above_hull_meV_per_atom": 21, "magnetic_order": "none"}, "notes_on_the_results": {"notes": ["Aligned by the mean electrostatic potential, HSE06's valence-band top lies 0.71 eV below r²SCAN's, and its conduction-band bottom 0.54 eV above r²SCAN's, whose gap is 3.86 eV with the supercell's settings. Unless it is said below, a deep level stays put while those edges move, so its depth changes by that edge's shift.", "At the level (+2/+1) the electron is localised on a single Ti (one with 6 O neighbours). Its energy is taken from the orbital that it fills, in the distorted cell with that orbital empty, since r²SCAN would spread it out, and moves with the conduction-band bottom from r²SCAN to HSE06. The level (+1/0) isn't given: a further electron may well be held like the one before it, but this method can't show how deeply. It isn't known whether the defect can turn negative.", "At a charge of +2, it has 6 O at 2.02 Å, 1 Mg at 2.32 Å and 1 Ti at 2.44 Å. At a charge of +1 the defect has the localised electron. 75% of its orbital is on one Ti. The Ti's 6 bonds to O, of 1.92 to 2.01 Å, lengthen by between 0.05 and 0.07 Å.", "These energies put the crystal 1 meV per atom above its competing phases of other formulas, which is within the functional's error, so it is taken as level with them, which narrows the chemical potentials' range or fixes them. From its element at 0 K, whatever else that would form, it costs 1.86 eV less.", "At a charge of +1 the defect can capture a hole from the valence-band top, which frees 4.02 eV. The atoms then move, by 1.0 amu^½ Å in mass-weighted distance, and give 0.84 eV to phonons, so the emission peaks at 3.17 eV. Of that relaxation, 0.38 eV is the correction for the cell's size, mostly for the ions' polarisation beyond it. The motion and its forces are only those within the cell. By the forces that set off that motion, the phonons' mean energy is 88 meV, and so the Huang–Rhys factor is 9.6. That makes the band 0.64 eV wide at half its height in the cold, and 0.66 eV at 300 K. The two states' parabolas cross 3.0 eV up, which is the classical barrier to capture without light. Any error in HSE06's gap passes into these energies. Stiff modes rule the phonons' mean energy, so the Huang–Rhys factor is a lower bound. The hole is taken from its band's edge, though by this method it first traps itself in this crystal, by 0.64 eV, which would lower the zero-phonon line by as much. In our tests in GaN, this method's emission peaks were 0.15 to 0.9 eV too low.", "By this method an electron also traps itself in the perfect crystal, by 0.50 eV, so no more than the rest of its depth binds it to the defect.", "These numbers aren't settled, and are only for information. With the Fermi level at the valence-band top, the formation energy came out at 3.26 eV or less at a charge of 0. A bound isn't a run's energy, but that of the next charge with a weakly bound carrier added.", "O₂ is taken as no richer than at 1000 K and 1 bar, and all else is at 0 K. With the Fermi level less than 2.91 eV above the valence-band top its energy is below zero, so it would form until it had pushed the Fermi level back.", "The remaining notes are on the crystal's structure and ground state.", "The crystal lies 21 meV per atom above another structure of this formula, a measured one (COD 9003758) in space group R-3."]}, "run_times": {"this_property": ["Our DFT code, r²SCAN single point (10 atoms, 108 k-points): 6 s on 4 vCPUs (AMD EPYC).", "Our DFT code, HSE06 single point with band energies (10 atoms, 4×4×4 k-mesh, bands at 4 k-points): 18 s on 16 vCPUs (AMD EPYC).", "Our DFT code, r²SCAN single point with band energies (10 atoms, 6×6×6 k-mesh, bands at 4 k-points): 10 s on 4 vCPUs (AMD EPYC).", "Our DFT code, r²SCAN DFPT Γ-point phonons, permittivity and Born charges with their ground state (10 atoms, 108 k-points, further k-points of its own for the field's response): 14 s on 16 vCPUs (AMD EPYC).", "pydefect, finite-size charge corrections, 11 runs: 2 to 5 s each on 4 vCPUs (AMD EPYC), summing to 34 s.", "Its runs, timed or not, include those on the perfect crystal, and any on an element, but not those behind its hull of competing phases."]}}